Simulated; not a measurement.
{"stack_from_the_bottom_up": "Ru(0001) | 4 atomic planes of Nb(110) | Ru(0001)", "subject": "The electrical resistance and the adhesion of a thin crystalline layer between two conductors, as at the floor of a via in a chip's wiring.", "series": ["Conductors on both sides of 4 atomic planes of Nb(110) (what changes is the conductor, and with it the match of the lattices)", "Liners between two crystals of Ru(0001) (what changes is the liner, which is one sheet, a film of about 1 nm, or a few such films)"], "method": {"structure": "Plane-wave PAW r²SCAN in our DFT code, at 0 K, with a smooth cutoff centred on 450 eV and no spin–orbit coupling. The slab has 146 atoms and 70 Å², with vacuum beyond it and a dipole correction. Its crystals share one plane lattice, at which each bulk was relaxed along the normal. Each lead's outer planes keep that bulk's spacing, and the upper ones move as one block. The rest was relaxed with 12 k-points in the plane and 0.2 eV of Gaussian smearing, without spin.", "search": "The learned potentials PET-MAD-XS and PET-MAD proposed forms, in 360 relaxations and short anneals. Those varied each crystal's translation and twin, and the number of each lead's atoms at its face (by whole formula units), which come from or go to its bulk. 2 of 2 independent searches ended within 0.01 J/m² of PET-MAD's lowest. r²SCAN relaxed 3 forms, and the lowest that kept both leads' crystals whole is given. The faces, their terminations and orientation, and the repeat were chosen, and not searched. The interfaces were kept sharp, so mixing and reaction weren't tried.", "resistance": "Landauer transmission at zero bias between two semi-infinite perfect crystals, from plane-wave PAW DFT in our DFT code, in r²SCAN, PBEsol and LAK (the meta-GGA of Lebeda, Aschebrock and Kümmel), all on one structure. The junction's potential comes from a slab of 267 atoms, with about 15 Å or more of each crystal, k-points that span 38 Å or more, a Gaussian smearing of 0.1 eV and no search for lower electronic states. Each crystal's potential comes from a bulk run of its own. The plane waves fade out smoothly around 450 eV in r²SCAN, 360 eV in PBEsol and 570 eV in LAK. The conductance per area, G, is averaged over the electrons' energies at 300 K, with the atoms at rest, and is summed over 82 inequivalent k-points in r²SCAN, on a fixed mesh of 20×8. With G₁ and G₂ the perfect crystals' ballistic conductances, the specific resistance is 1/G − (1/G₁ + 1/G₂)/2, a formula that takes the arriving electrons' directions to be randomised. 1 fΩ m² is 10⁻¹⁵ Ω m².", "adhesion": "The work of adhesion parts two materials. A bare lead is left with a perfect, pure face, for which any atoms come from or go to its bulk, and a film stays on its other side. The stack has the same layers from both ends, so only its upper side was parted. Each half keeps the stack's plane lattice, and was shaken and relaxed by r²SCAN, with no search for reconstructions. The energies are single points with 24 k-points and 0.15 eV of smearing, extrapolated to none, each with a search for lower electronic states, which tries other magnetic orders in r²SCAN only. PBEsol and RPBE use r²SCAN's structures, scaled evenly to their own mean volume of the two leads."}, "checks_and_errors": {"resistance": "This method missed its lab check. On sharp joins of 27 pairs of elemental metals, the main method differed from the resistances measured in cold, mostly sputtered multilayers by a factor of 1.8 on average, with 16 too high, and several off by over threefold. A magnet counted by a quarter of the sum of its two spins' resistances. Without the 4 pairs that mix most in those samples the mean factor was 1.6. Where two pairs' measurements differ by over 75%, it ordered them rightly 83% of the time. Through a layer of h-BN it was many orders of magnitude under the one measurement, whose transferred sheet may not have been in clean contact. We found no usable measurement for a conducting liner, a residue or a compound's join. As a second code, SIESTA with TBtrans repeated 88 of our smaller junctions in PBEsol, on the same structures and by the same formula. Of those, 53 had a liner or residue, and 81 were drawn at random. It gave no result on 2 more. It hadn't finished 2 more. Our DFT code's whole resistance differed from SIESTA's by a median 1.9%, and by at most 17%.", "adhesion": "Works of adhesion missed our lab check, on 12 similar pairs, nearly all with Cu. Clean cells at 0 K differed from the measurements, most of which were made hot, by 99% of their size on average (10 too high).", "our_tests_of_these_stacks": "In 12 stacks, longer leads with refined k-points moved the resistance by under 4%, but by 9% through graphene. In eight, denser k-points moved the work by under 1%. Relaxing 4 Å more of each lead moved the work by up to 3%, and the resistance by up to 4% in six joins and by 5, 9 and 21% through three crystalline films. In 11 such stacks drawn at random, a search of twice the effort from another seed found a form over 0.01 J/m² lower once, by 0.08 J/m². The match matters more: Mo(001) | TiN(001) | Mo(001) had about three times the resistance and twice the adhesion with Mo[100] along TiN[110], atom for atom, as with their cube axes aligned, at 8:9 cells.", "limits": "The film has no vacancies or grain boundaries, and its atoms are at rest, so it lacks a real film's own resistivity, and its resistance needn't rise with its thickness. A real liner is often amorphous, off its formula or oxidised. A small repeat has no widely spaced misfit dislocations, and fixes the crystals' orientation and strain."}, "layers_in_r²SCAN": {"lower Ru": {"crystal": "hcp", "surface_cells": 11, "principal_strains_in_the_plane_percent": [0.0, -0.1], "strain_along_the_normal_percent": 0.0}, "Nb": {"crystal": "bcc", "surface_cells": 9, "principal_strains_in_the_plane_percent": [0.2, 0.0], "height_from_its_lowest_atom_to_its_highest_A": 7.06, "mean_and_largest_distance_of_an_atom_from_its_crystal's_site_A": [0.13, 0.26], "least_angle_between_its_closest_rows_and_those_of_the_crystal_below_deg": 5}, "upper Ru": {"crystal": "hcp", "surface_cells": 11, "principal_strains_in_the_plane_percent": [0.0, -0.1], "strain_along_the_normal_percent": 0.0, "least_angle_between_its_closest_rows_and_those_of_the_crystal_below_deg": 5}, "atoms_added_to_the_lower_and_the_upper_lead's_perfect_face": [0, 0]}, "resistance": {"by_method": {"r²SCAN": {"specific_resistance_fOhm_m2": 1.33, "conductance_per_fOhm_m2": 0.5209, "perfect_crystal's_ballistic_conductance_per_fOhm_m2": 1.69, "percent_of_channels_reflected": 69.2, "change_in_the_resistance_on_every_other_k_point_percent": 3.0}, "PBEsol": {"specific_resistance_fOhm_m2": 1.31, "conductance_per_fOhm_m2": 0.5245, "perfect_crystal's_ballistic_conductance_per_fOhm_m2": 1.68, "percent_of_channels_reflected": 68.8, "change_in_the_resistance_on_every_other_k_point_percent": 4.3}, "LAK": {"specific_resistance_fOhm_m2": 1.36, "conductance_per_fOhm_m2": 0.5138, "perfect_crystal's_ballistic_conductance_per_fOhm_m2": 1.69, "percent_of_channels_reflected": 69.7, "change_in_the_resistance_on_every_other_k_point_percent": 1.7}}, "range_across_methods_as_percent_of_their_mean": 3.4, "what_it_adds_to_a_via_of_10_by_10_nm_in_r²SCAN_ohm": 13.3}, "adhesion": {"Nb | upper Ru": {"work_of_adhesion_J_m2": {"r²SCAN": 4.89, "PBEsol": 5.08, "RPBE": 4.17}, "work_functions_of_the_parted_faces_in_r²SCAN_eV": {"lower half": 4.57, "upper half": 4.96}}}, "the_last_work_in_two_codes_by_r²SCAN_on_the_relaxation's_k_points_J_m2": {"VASP": 4.93, "our DFT code": 4.92}, "with_copper_for_comparison": {"Cu(111) | 4 atomic planes of Nb(110) | Cu(111)": {"specific_resistance_fOhm_m2": {"r²SCAN": 1.07, "PBEsol": 1.0, "LAK": 1.16}, "work_of_adhesion_J_m2": {"r²SCAN": 3.23, "PBEsol": 3.39, "RPBE": 2.53}}}, "bonds_and_charges_in_r²SCAN": {"lower Ru | Nb": {"spacing_of_the_two_first_layers_A": 2.3, "their_ranges_of_heights_A": [0.14, 0.05], "pairs_of_the_two_materials": {"Ru-Nb": {"shortest_A": 2.54, "within_3.48_A": {"per_nm2": 41.7, "mean_A": 2.86}}}, "atoms_at_the_interface": {"lower Ru": {"Ru": {"atoms": 11, "mean_bader_charge_e": -0.32}}, "Nb": {"Nb": {"atoms": 9, "mean_bader_charge_e": 0.37}}}}, "Nb | upper Ru": {"spacing_of_the_two_first_layers_A": 2.3, "their_ranges_of_heights_A": [0.05, 0.14], "pairs_of_the_two_materials": {"Nb-Ru": {"shortest_A": 2.55, "within_3.48_A": {"per_nm2": 41.7, "mean_A": 2.86}}}, "atoms_at_the_interface": {"Nb": {"Nb": {"atoms": 9, "mean_bader_charge_e": 0.37}}, "upper Ru": {"Ru": {"atoms": 11, "mean_bader_charge_e": -0.32}}}}, "the leads' deeper relaxed planes": {"lower Ru": {"Ru": {"atoms": 22, "mean_bader_charge_e": 0.01}}, "upper Ru": {"Ru": {"atoms": 22, "mean_bader_charge_e": 0.01}}}, "net_bader_charge_e_per_nm2": {"lower Ru": -4.9, "Nb": 9.7, "upper Ru": -4.9}}, "structure": {"about": "The relaxed slab. Its first 22 atoms and its next 22 are perfect crystal, which the lower and the upper lead continue.", "cell_A": [[4.6798, 0.0, 0.0], [-2.3399, 14.8705, 0.0], [0.0, 0.0, 42.0]], "atoms_A": [["Ru", 0.0, 0.0, 8.632], ["Ru", 0.0, 2.704, 8.632], ["Ru", 0.0, 5.407, 8.632], ["Ru", 0.0, 8.111, 8.632], ["Ru", 0.0, 10.815, 8.632], ["Ru", 0.0, 13.519, 8.632], ["Ru", 2.34, 1.352, 8.632], ["Ru", 2.34, 4.056, 8.632], ["Ru", 2.34, 6.759, 8.632], ["Ru", 2.34, 9.463, 8.632], ["Ru", 2.34, 12.167, 8.632], ["Ru", -1.56, 13.519, 6.5], ["Ru", 0.78, 1.352, 6.5], ["Ru", 0.78, 4.056, 6.5], ["Ru", 0.78, 6.759, 6.5], ["Ru", 0.78, 9.463, 6.5], ["Ru", 0.78, 12.167, 6.5], ["Ru", 3.12, 0.0, 6.5], ["Ru", 3.12, 2.704, 6.5], ["Ru", 3.12, 5.407, 6.5], ["Ru", 3.12, 8.111, 6.5], ["Ru", -1.56, 10.815, 6.5], ["Ru", 2.359, 2.776, 33.035], ["Ru", 2.359, 0.072, 33.035], ["Ru", 0.019, 12.239, 33.035], ["Ru", 0.019, 9.535, 33.035], ["Ru", 0.019, 6.832, 33.035], ["Ru", 0.019, 4.128, 33.035], ["Ru", 0.019, 1.424, 33.035], ["Ru", 2.359, 13.591, 33.035], ["Ru", 2.359, 10.887, 33.035], ["Ru", 2.359, 8.183, 33.035], ["Ru", 2.359, 5.48, 33.035], ["Ru", 3.139, 1.424, 35.166], ["Ru", 0.799, 13.591, 35.166], ["Ru", 0.799, 10.887, 35.166], ["Ru", 0.799, 8.183, 35.166], ["Ru", 0.799, 5.48, 35.166], ["Ru", 0.799, 2.776, 35.166], ["Ru", 0.799, 0.072, 35.166], ["Ru", -1.54, 12.239, 35.166], ["Ru", 3.139, 9.535, 35.166], ["Ru", 3.139, 6.832, 35.166], ["Ru", 3.139, 4.128, 35.166], ["Ru", -1.632, 13.49, 15.092], ["Ru", 0.712, 1.391, 15.072], ["Ru", 0.782, 4.097, 14.961], ["Ru", 0.854, 6.764, 15.032], ["Ru", 0.809, 9.425, 14.964], ["Ru", 0.719, 12.12, 15.042], ["Ru", 3.046, 0.009, 15.106], ["Ru", 3.071, 2.751, 15.012], ["Ru", 3.172, 5.435, 14.987], ["Ru", 3.188, 8.093, 15.014], ["Ru", -1.586, 10.769, 14.981], ["Ru", 4.649, -0.001, 12.961], ["Ru", -0.011, 2.703, 12.899], ["Ru", 0.026, 5.419, 12.847], ["Ru", 0.031, 8.101, 12.852], ["Ru", -0.001, 10.81, 12.877], ["Ru", -0.03, 13.519, 12.954], ["Ru", 2.314, 1.349, 12.94], ["Ru", 2.351, 4.063, 12.859], ["Ru", 2.374, 6.763, 12.857], ["Ru", 2.359, 9.451, 12.849], ["Ru", 2.32, 12.168, 12.92], ["Ru", -1.567, 13.524, 10.785], ["Ru", 0.773, 1.342, 10.78], ["Ru", 0.783, 4.048, 10.758], ["Ru", 0.795, 6.759, 10.75], ["Ru", 0.786, 9.467, 10.755], ["Ru", 0.775, 12.177, 10.775], ["Ru", 3.112, -0.002, 10.788], ["Ru", 3.116, 2.692, 10.769], ["Ru", 3.13, 5.406, 10.752], ["Ru", 3.133, 8.111, 10.751], ["Ru", -1.56, 10.824, 10.762], ["Nb", -0.089, 10.03, 17.301], ["Nb", 2.43, 11.691, 17.329], ["Nb", 0.224, 13.318, 17.349], ["Nb", 0.256, 0.066, 17.352], ["Nb", 2.515, 1.685, 17.343], ["Nb", 0.007, 3.332, 17.312], ["Nb", 2.185, 5.004, 17.305], ["Nb", -0.227, 6.681, 17.326], ["Nb", 2.134, 8.356, 17.315], ["Nb", -0.15, 8.341, 19.686], ["Nb", 2.268, 9.994, 19.679], ["Nb", 0.038, 11.643, 19.681], ["Nb", 2.468, 13.294, 19.684], ["Nb", 2.494, 0.075, 19.682], ["Nb", 0.103, 1.729, 19.681], ["Nb", 2.341, 3.381, 19.677], ["Nb", -0.102, 5.033, 19.682], ["Nb", 2.178, 6.687, 19.687], ["Nb", -0.159, 6.688, 21.976], ["Nb", 2.187, 8.342, 21.978], ["Nb", -0.081, 9.994, 21.985], ["Nb", 2.366, 11.646, 21.988], ["Nb", 0.121, 13.298, 21.986], ["Nb", 0.155, 0.08, 21.984], ["Nb", 2.451, 1.733, 21.982], ["Nb", 0.012, 3.384, 21.985], ["Nb", 2.246, 5.035, 21.982], ["Nb", -0.128, 5.006, 24.362], ["Nb", 2.125, 6.68, 24.341], ["Nb", -0.21, 8.353, 24.343], ["Nb", 2.224, 10.027, 24.364], ["Nb", 0.054, 11.693, 24.346], ["Nb", 2.543, 13.331, 24.32], ["Nb", 2.596, 0.08, 24.314], ["Nb", 0.194, 1.699, 24.319], ["Nb", 2.379, 3.339, 24.347], ["Ru", 3.07, 1.457, 26.588], ["Ru", 0.729, 13.558, 26.585], ["Ru", 0.787, 10.845, 26.696], ["Ru", 0.87, 8.171, 26.64], ["Ru", 0.842, 5.51, 26.687], ["Ru", 0.745, 2.82, 26.642], ["Ru", 0.726, 0.073, 26.561], ["Ru", -1.596, 12.193, 26.639], ["Ru", 3.18, 9.502, 26.691], ["Ru", 3.211, 6.84, 26.637], ["Ru", 3.13, 4.168, 26.698], ["Ru", 2.344, 2.774, 28.759], ["Ru", 2.328, 0.071, 28.707], ["Ru", 0.004, 12.239, 28.757], ["Ru", 0.042, 9.523, 28.818], ["Ru", 0.053, 6.838, 28.808], ["Ru", 0.026, 4.134, 28.8], ["Ru", -0.008, 1.421, 28.721], ["Ru", 2.331, 13.592, 28.72], ["Ru", 2.364, 10.881, 28.798], ["Ru", 2.392, 8.175, 28.809], ["Ru", 2.383, 5.491, 28.817], ["Ru", 3.132, 1.416, 30.885], ["Ru", 0.792, 13.598, 30.884], ["Ru", 0.801, 10.895, 30.906], ["Ru", 0.814, 8.182, 30.915], ["Ru", 0.808, 5.478, 30.912], ["Ru", 0.794, 2.765, 30.895], ["Ru", 0.791, 0.072, 30.879], ["Ru", -1.545, 12.25, 30.894], ["Ru", 3.148, 9.537, 30.912], ["Ru", 3.154, 6.832, 30.915], ["Ru", 3.14, 4.12, 30.906]]}, "run_times": ["r²SCAN relaxation of a bulk crystal, in our DFT code, 2 runs (1 to 2 atoms): 6 to 7 s each on 8 vCPUs (AMD EPYC).", "r²SCAN relaxation of the bulk crystals on their common plane lattice, in our DFT code (2 atoms): 37 s on 16 vCPUs (AMD EPYC 9755).", "search for the stack's forms with the learned potentials PET-MAD-XS and PET-MAD, 2 runs (146 atoms): 804 to 882 s each on 16 vCPUs (AMD EPYC).", "r²SCAN relaxation of the stack, in our DFT code, 3 runs (145 to 146 atoms): 584 to 1,021 s each on 32 vCPUs (AMD EPYC 9755, Intel Xeon).", "r²SCAN single point of a strained bulk crystal, in our DFT code (2 atoms): 50 s on 16 vCPUs (Intel Xeon).", "r²SCAN single point, in our DFT code (146 atoms): 2,806 s on 32 vCPUs (Intel Xeon).", "r²SCAN relaxation of one of the parted halves, in our DFT code, 2 runs (55 to 91 atoms): 94 to 432 s each on 16 vCPUs (AMD EPYC).", "r²SCAN single point, in our DFT code, in which at least one calculation stopped for want of memory: 2,023 s on 16 vCPUs (Intel Xeon).", "r²SCAN single point, in our DFT code (91 atoms): 67 s on one H100.", "PBEsol relaxation of a bulk crystal, in our DFT code (2 atoms): 10 s on 8 vCPUs (AMD EPYC).", "PBEsol single point, in our DFT code, 2 runs (55 to 91 atoms): 499 to 1,067 s each on 16 vCPUs (Intel Xeon).", "RPBE relaxation of a bulk crystal, in our DFT code (2 atoms): 7 s on 8 vCPUs (AMD EPYC).", "RPBE single point, in our DFT code, 2 runs (55 to 91 atoms): 573 to 1,285 s each on 16 vCPUs (Intel Xeon).", "r²SCAN single point, in our DFT code (55 atoms): 1,470 s on 16 vCPUs (AMD EPYC).", "PBEsol single point, in our DFT code (146 atoms): 945 s on 32 vCPUs (AMD EPYC).", "RPBE single point, in our DFT code (146 atoms): 1,463 s on 32 vCPUs (AMD EPYC).", "r²SCAN transmission in our DFT code (267 atoms): 250 s on one H100.", "PBEsol transmission in our DFT code (267 atoms): 174 s on one H100.", "LAK transmission in our DFT code (267 atoms): 246 s on one H100."]}